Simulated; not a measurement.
{"formula": "K3TmV2O8", "space_group": "P-3m1", "property": "electronic permittivity and Born charges", "method": {"name": "HSE06 perturbation theory, with the ions held, on the structure from r²SCAN", "program": "our DFT code", "known_error": "In our tests of HSE06 on 19 crystals without moments, the electronic permittivity was typically 2% from the measured one, and at worst 35% too low, but no tested crystal had 4f in the core."}, "notes": ["The indices and the reflectance, at normal incidence, hold well below the gap and above the vibrations, and the polarisability is by Clausius and Mossotti's relation.", "Tensors have x along a and y in the plane of a and b, and a Born tensor is that of the atom at its site's listed position, with a row for each direction of the field. An element's sites are numbered in the structure's order.", "The structure's stability wasn't tested in HSE06.", "The remaining notes are on the crystal's structure and ground state.", "Tm is calculated as trivalent, with its 4f electrons held in the core, so their moment and levels are left out. Its PAW file is pslibrary's, regenerated with an added f projector that was set by agreement with VASP.", "Tm's empty 4f level may really lie below the conduction band, and narrow the gap.", "The gap in r²SCAN is usually too narrow, unless a real 4f level lies inside it."], "structure": {"cell": {"a": 5.872, "c": 7.491}, "sites": [["K", "1a", 0, 0, 0], ["K", "2d", "1/3", "2/3", 0.3179], ["Tm", "1b", 0, 0, 0.5], ["V", "2d", "1/3", "2/3", 0.7579], ["O", "2d", "1/3", "2/3", 0.9774], ["O", "6i", 0.1738, 0.8262, 0.6758]], "relaxed_in": "r²SCAN", "starting_structure": "a measured one from the Crystallography Open Database"}, "values": {"electronic_permittivity": 3.04, "refractive_index": 1.74, "principal_refractive_indices": [1.744, 1.744, 1.744], "birefringence": 0.0, "reflectance_below_the_gap": 0.073, "electronic_polarisability_Å3_per_formula_unit": 21.6, "electronic_permittivity_tensor": [[3.04, 0, 0], [0, 3.04, 0], [0, 0, 3.04]], "born_charges_e": [{"site": "K1", "mean": 1.24, "tensor": [[1.26, 0, 0], [0, 1.26, 0], [0, 0, 1.19]]}, {"site": "K2", "mean": 1.19, "tensor": [[1.13, 0, 0], [0, 1.13, 0], [0, 0, 1.32]]}, {"site": "Tm", "mean": 4.86, "tensor": [[5.11, 0, 0], [0, 5.11, 0], [0, 0, 4.36]]}, {"site": "V", "mean": 3.71, "tensor": [[3.69, 0, 0], [0, 3.69, 0], [0, 0, 3.76]]}, {"site": "O1", "mean": -1.56, "tensor": [[-0.72, 0, 0], [0, -0.72, 0], [0, 0, -3.23]]}, {"site": "O2", "mean": -2.13, "tensor": [[-3.07, 1.12, -1.13], [1.12, -1.78, 0.65], [-0.96, 0.55, -1.55]]}]}, "ground_state": {"method": "r²SCAN", "program": "our DFT code", "energy_above_hull_meV_per_atom": 0, "magnetic_order_without_4f_moments": "none"}, "run_times": {"this_property": ["Our DFT code, HSE06 single point (14 atoms, 18 k-points): 24 s on 16 vCPUs (AMD EPYC).", "Our DFT code, HSE06 DFPT permittivity and Born charges with their ground state (14 atoms, 18 k-points): 1.8 min on 16 vCPUs (Intel Xeon).", "Together these used 35 vCPU-minutes."]}}